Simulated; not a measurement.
{"formula": "Ca2Ag5Au4", "space_group": "Fmmm", "property": "Mössbauer parameters", "of": {"nucleus": "197Au"}, "method": {"name": "r²SCAN", "program": "dft", "known_error": "Those of linear gold(I) were 11 to 38% too small, and those of square-planar gold(III) up to 1.9 mm/s off, most of all where the measured one is near zero."}, "notes": ["Spin–orbit coupling is left out, which can move the gradients at and beside Au. In our tests it moved some heavy elements' by next to nothing, and Bi's in Bi₂Se₃ by over half.", "The line was fitted to shifts from −1.47 to +2.45 mm/s, so one outside that range may be further off."], "structure": {"cell": {"a": 5.55, "b": 9.26, "c": 18.464}, "sites": [["Ca", "8i", 0, 0, 0.3643], ["Ag", "4a", 0, 0, 0], ["Ag", "8e", 0.25, 0.25, 0], ["Ag", "8f", 0.25, 0.25, 0.25], ["Au", "16m", 0, 0.16, 0.1281]], "relaxed_in": "r²SCAN", "starting_structure": "a calculated one from the Alexandria database"}, "values": {"sites": {"Au": {"isomer_shift_mm_per_s": null, "quadrupole_splitting_mm_per_s": -2.09, "Vzz_1e21_V_per_m2": -19.6, "asymmetry": 0.16, "Vzz_axis": "at 30° to its shortest bond (to Ag)"}}}, "ground_state": {"method": "r²SCAN", "program": "dft", "energy_above_hull_meV_per_atom": 97, "magnetic_order": "none"}, "notes_on_the_results": {"notes": ["The parameters are for atoms at rest. Velocities are for the γ ray of 77.3 keV. The splitting has the sign of eQVzz, for the ground level's tabulated quadrupole moment Q of +547 mb (Stone, IAEA, INDC(NDS)-0833, 2021).", "At Au the isomer shift comes out as +3.37 mm/s.", "By Löwdin's projections in the DFT code, Au's d orbitals hold 9.77 electrons, and dxy + dx²−y² − (dxz + dyz)/2 − dz² is +0.01, with z along the axis of Vzz. These counts move charge from anions to cations, so they compare only between sites with like neighbours, and to about 0.03 electron. A positive imbalance makes Vzz more positive, but uneven p orbitals, which aren't counted, often outweigh it.", "The isomer shift is against a source in Pt, from the density at the nucleus by a straight line that is fitted to the measured shifts of 12 sites. It misses those by nearly a fifth of their range, so the shift isn't given as a value."]}, "run_times": {"this_property": ["r²SCAN single point with electric field gradients (11 atoms, 768 k-points): 88 s on 4 vCPUs (Intel Xeon).", "r²SCAN single point with electric field gradients on a coarser k-mesh as a check (11 atoms, 384 k-points): 51 s on 4 vCPUs (Intel Xeon).", "r²SCAN single point (11 atoms, 384 k-points): 95 s on 4 vCPUs (Intel Xeon).", "Together these used 16 vCPU-minutes."]}}